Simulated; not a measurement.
{"title": "Si₃H₈(g) + H* → SiH₃* + Si₂H₆(g), at a surface Si atom that is rebonded to a step on H-covered Si(001)-2×1 with rebonded SB steps", "sort": "exchange with a surface group", "process": "epitaxy on Si from the vapour, or its doping, pretreatment or contamination", "equation": "Si₃H₈(g) + H* → SiH₃* + Si₂H₆(g)", "surface": "H-covered Si(001)-2×1 with rebonded SB steps: a strip of the top layer, three dimers long, that repeats every eight surface spacings. The steps cross its dimer rows, and the lower terrace's first atoms are bonded to their edges. Each dangling bond bears H. The site is a surface Si atom that is rebonded to a step. In the equation, * marks a group on the surface.", "molecules": ["trisilane"], "series": [{"series": "exchange with a surface group, as the face changes (reaction: Si₃H₈(g) + H* → SiH₃* + Si₂H₆(g); crystal: Si; cover of the other sites: H)", "what_changes": "the face", "here": "(001)-2×1 with rebonded SB steps, at a surface Si atom that is rebonded to a step"}, {"series": "exchange with a surface group, as the reaction changes (crystal: Si; face: (001)-2×1 with rebonded SB steps; cover of the other sites: H; at a surface Si atom that is rebonded to a step)", "what_changes": "the reaction", "here": "Si₃H₈(g) + H* → SiH₃* + Si₂H₆(g)"}], "method": {"slab": "The slab has 7 atomic layers, and was built at the bulk's r²SCAN+rVV10 lattice constants. Its lowest two layers are held, as is the underside's ending of H. The top's reconstruction and cover were chosen, and weren't tested against others. For this record DFT relaxed all but the 128 held atoms of the slab's 296 (Si₂₀₄H₉₂), in a periodic cell of 15.37 by 30.75 Å at 90° (4.73 nm²) that is 27.5 Å high.", "dft": "Plane-wave PAW DFT in our DFT code, with a cutoff of 510 eV (around which the plane waves fade out), the single k-point (0.25, 0.25), Gaussian smearing of 0.02 eV and a dipole correction. Each gas is one molecule in a box, at the same cutoff. Structures were converged on r²SCAN+rVV10's own forces, to 0.03 eV/Å unless a doubt says otherwise, by our optimiser, in which a learned potential only chooses the next point. Each energy is then a single point with a search for lower electronic states, magnetic ones included. The values in HSE06-D3(BJ), rev-vdW-DF2, RPBE and ωB97M-V are such single points on r²SCAN+rVV10's structures, and not those methods' own minima or saddles. RPBE has no dispersion term, so can put a state that dispersion binds, as it does a large adsorbed molecule, far too high.", "search": "Paths were searched with the potential PET-MAD (PET-MAD-S 1.6, learned from r²SCAN without spin), with D3(BJ) added. From 2 choices of reacting atoms it relaxed 166 poses with the bonds half made, tried to climb from 31 of them to saddles, and drove the bonds from 10 other starts, and found 18 paths, repeats included. The choices were of these sorts: the two bonds swap partners; the molecule's Si atom gives one of its own H atoms to the leaving group, and takes the surface's. 4 of the lowest paths were then tried in DFT. The record gives one that runs downhill from the gas if there is one, and otherwise the lowest, preferring those without side reactions. Each saddle has a negative curvature in DFT, and was followed down on both sides. A lower path, or another reaction altogether, may exist. Any barrier between the gas and the path's start wasn't searched for in DFT.", "clusters": "A value “on a cluster” is the slab's in ωB97M-V, plus the named method's less ωB97M-V's on H18Si7, which is cut from each structure around the reacting atoms, with H on its 9 cut bonds. A gas is its own cluster. Those runs are our DFT code's, all-electron and scalar-relativistic, with the functionals in x2c-TZVPPall with added diffuse functions, and with no counterpoise correction. CCSD(T) is on restricted Hartree–Fock orbitals, with a frozen core and frozen natural orbitals, in x2c-TZVPPall, and MP2 adds the step to x2c-QZVPPall with diffuse functions, without extrapolating. Whatever the cluster leaves out, such as most of a molecule's binding by dispersion, stays the hybrid's. As a test of the cut, the change from r²SCAN+rVV10 to ωB97M-V in the barrier differs by 0.04 eV between cluster and slab, or 2% of that value.", "zero_point_terms": "They are harmonic, from the vibrations of 16 atoms at and around the reacting bonds, with all the others held. Each is for r²SCAN+rVV10's own states, and needn't suit a method whose value is between others.", "warnings": "The optimiser's points go through the program's interface for dynamics, which can warn of a trajectory's energy whenever the search jumps to an unrelated structure. A real change of electronic state at a given structure shows against its single point, and is then listed as a doubt."}, "known_errors": ["This sort of step hasn't been checked against measurements. Where 17 of our saddles' energies from the gas were set against experiments, mostly for small molecules on silicon and metals, r²SCAN+rVV10 was off by 0.38 eV on average (70% of their mean size), and too low in 16. On the same structures the error was 0.30 eV (55%) in rev-vdW-DF2, 0.28 eV (51%) in RPBE.", "In 94 random steps of this kind, a second search with two to four times the tries found a path more than 0.1 eV lower, or one with no barrier, in 6, where barriers averaged 1.0 eV. Six slower ones hadn't ended, and neither search can find a mechanism that wasn't among its routes.", "On our structures, mostly of non-metals, VASP's single points repeated 133 of r²SCAN+rVV10's barriers to 0.008 eV on average (1% of their mean size), and 159 reaction energies to 0.012 eV (1%). A finer k-mesh moved such values by under 0.01 eV on average (under 1%), and by 0.17 eV at most.", "Energies are electronic ones, extrapolated to no smearing, with no zero-point, thermal or entropy terms and no spin–orbit coupling. They hold for this slab and coverage, and the slab's size wasn't varied for this case."], "doubts": ["Some of these results are doubtful; see the notes after them."], "reacting_bonds": {"site_and_mechanism": "the molecule's Si atom gives one of its own H atoms to the leaving group, and takes the surface's", "bonds_to_form": ["Si298–Si23", "Si298–H295", "H299–Si297"], "bonds_to_break": ["Si298–Si297", "Si298–H299", "Si23–H295"]}, "outcome": "One saddle was found on the path.", "values": [{"quantity": "barrier", "definition": "The energy of the saddle less that of the path's start.", "eV": {"r²SCAN+rVV10": 1.94, "CCSD(T) on a cluster": 2.05, "HSE06-D3(BJ)": 1.92, "rev-vdW-DF2": 1.77, "RPBE": 1.67, "ωB97M-V": 1.95}, "agreement": "The slab's 4 methods with dispersion span 0.18 eV, or 9% of r²SCAN+rVV10's value.", "zero_point_term_to_add_eV": {"r²SCAN+rVV10": -0.05}}, {"quantity": "saddle's energy from the gas", "definition": "The energy of the saddle less that of the reactants apart. It's negative where the saddle lies below the gas's level.", "eV": {"r²SCAN+rVV10": 1.49, "CCSD(T) on a cluster": 1.45, "HSE06-D3(BJ)": 1.26, "rev-vdW-DF2": 1.3, "RPBE": 2.0, "ωB97M-V": 1.33}, "agreement": "The slab's 4 methods with dispersion agree on the sign, and span 0.23 eV, or 15% of r²SCAN+rVV10's value. RPBE, without dispersion, has the same sign as r²SCAN+rVV10.", "zero_point_term_to_add_eV": {"r²SCAN+rVV10": -0.02}}, {"quantity": "reverse barrier", "definition": "The energy of the saddle less that of the path's end.", "eV": {"r²SCAN+rVV10": 2.02, "CCSD(T) on a cluster": 2.15, "HSE06-D3(BJ)": 2.03, "rev-vdW-DF2": 1.89, "RPBE": 1.86, "ωB97M-V": 2.01}, "agreement": "The slab's 4 methods with dispersion span 0.14 eV, or 7% of r²SCAN+rVV10's value.", "zero_point_term_to_add_eV": {"r²SCAN+rVV10": -0.04}}, {"quantity": "largest rise", "definition": "Each method's own largest rise from one state to a later one, between the reactants and the products, among the states that it calculated. In r²SCAN+rVV10 it's from the path's start to the saddle.", "eV": {"r²SCAN+rVV10": 1.94, "CCSD(T) on a cluster": 2.05, "HSE06-D3(BJ)": 1.92, "rev-vdW-DF2": 1.77, "RPBE": 2.0, "ωB97M-V": 1.95}, "agreement": "The slab's 4 methods with dispersion span 0.18 eV, or 9% of r²SCAN+rVV10's value.", "zero_point_term_to_add_eV": {"r²SCAN+rVV10": -0.05}}, {"quantity": "adsorption energy", "definition": "The energy of the path's start less that of the reactants apart. It's negative where the gas binds, before it reacts. Only places near the reacting sites were searched.", "eV": {"r²SCAN+rVV10": -0.45, "CCSD(T) on a cluster": -0.6, "HSE06-D3(BJ)": -0.66, "rev-vdW-DF2": -0.47, "RPBE": 0.34, "ωB97M-V": -0.62}, "agreement": "The slab's 4 methods with dispersion agree on the sign, and span 0.21 eV, or 47% of r²SCAN+rVV10's value. RPBE, without dispersion, has the opposite sign to r²SCAN+rVV10.", "zero_point_term_to_add_eV": {"r²SCAN+rVV10": 0.03}}, {"quantity": "reaction energy", "definition": "The energy of the products apart less that of the reactants apart. It's negative where the step releases energy. The surface after was relaxed from this path's end, and may not be in its lowest form.", "eV": {"r²SCAN+rVV10": -0.22, "CCSD(T) on a cluster": -0.27, "HSE06-D3(BJ)": -0.31, "rev-vdW-DF2": -0.26, "RPBE": -0.08, "ωB97M-V": -0.26}, "agreement": "The slab's 4 methods with dispersion agree on the sign, and span 0.09 eV, or 41% of r²SCAN+rVV10's value. RPBE, without dispersion, has the same sign as r²SCAN+rVV10.", "zero_point_term_to_add_eV": {"r²SCAN+rVV10": 0.0}}, {"quantity": "reaction energy before anything leaves", "definition": "The energy of the path's end less that of the reactants apart.", "eV": {"r²SCAN+rVV10": -0.53, "CCSD(T) on a cluster": -0.69, "HSE06-D3(BJ)": -0.78, "rev-vdW-DF2": -0.59, "RPBE": 0.15, "ωB97M-V": -0.68}, "agreement": "The slab's 4 methods with dispersion agree on the sign, and span 0.25 eV, or 47% of r²SCAN+rVV10's value. RPBE, without dispersion, has the opposite sign to r²SCAN+rVV10.", "zero_point_term_to_add_eV": {"r²SCAN+rVV10": 0.02}}, {"quantity": "desorption energy of what leaves", "definition": "The energy of the products apart less that of the path's end. It includes the surface's relaxation afterwards, and no barrier to it was searched for.", "eV": {"r²SCAN+rVV10": 0.31, "CCSD(T) on a cluster": 0.42, "HSE06-D3(BJ)": 0.46, "rev-vdW-DF2": 0.33, "RPBE": -0.22, "ωB97M-V": 0.42}, "agreement": "The slab's 4 methods with dispersion agree on the sign, and span 0.15 eV, or 48% of r²SCAN+rVV10's value. RPBE, without dispersion, has the opposite sign to r²SCAN+rVV10.", "zero_point_term_to_add_eV": {"r²SCAN+rVV10": -0.03}}], "rate_constants": {"about": "log₁₀ of rates in s⁻¹ over one saddle at one site, by harmonic transition-state theory. Each takes its method's energies, and r²SCAN+rVV10's quantum vibrations of the atoms that the zero-point terms cover, with those under 50 cm⁻¹ raised to that. The spread is that of the methods with dispersion. It isn't the whole error, since tunnelling, other paths, anharmonic motion and the other atoms' entropy are left out. None is given where a barrier is too low for the theory, or from a molecule that the method binds by under 3kT. They haven't been checked against measurements, and aren't rates of growth or etching.", "tables": [{"of": "From the gas over the saddle. It's for a free site and an ideal gas at 1 Torr, and holds while adsorbed molecules mostly desorb again. None is given where they would mostly fill the site.", "rates": [{"celsius": 400, "log10_per_second": {"r²SCAN+rVV10": -10.4, "CCSD(T) on a cluster": -10.2, "HSE06-D3(BJ)": -8.7, "rev-vdW-DF2": -9.0, "RPBE": -14.3, "ωB97M-V": -9.2}, "spread_in_decades": 1.7}, {"celsius": 600, "log10_per_second": {"r²SCAN+rVV10": -7.7, "CCSD(T) on a cluster": -7.5, "HSE06-D3(BJ)": -6.4, "rev-vdW-DF2": -6.6, "RPBE": -10.7, "ωB97M-V": -6.8}, "spread_in_decades": 1.3}, {"celsius": 800, "log10_per_second": {"r²SCAN+rVV10": -6.0, "CCSD(T) on a cluster": -5.8, "HSE06-D3(BJ)": -4.9, "rev-vdW-DF2": -5.1, "RPBE": -8.4, "ωB97M-V": -5.2}, "spread_in_decades": 1.1}, {"celsius": 1000, "log10_per_second": {"r²SCAN+rVV10": -4.8, "CCSD(T) on a cluster": -4.6, "HSE06-D3(BJ)": -3.8, "rev-vdW-DF2": -4.0, "RPBE": -6.8, "ωB97M-V": -4.1}, "spread_in_decades": 1.0}]}, {"of": "From the path's start over the saddle. The molecule can desorb instead, so this doesn't rank gases by how readily they react.", "rates": [{"celsius": 400, "log10_per_second": {"r²SCAN+rVV10": -1.6, "CCSD(T) on a cluster": -2.4, "HSE06-D3(BJ)": -1.4, "rev-vdW-DF2": -0.3, "RPBE": null, "ωB97M-V": -1.7}, "spread_in_decades": 2.1}, {"celsius": 600, "log10_per_second": {"r²SCAN+rVV10": 1.7, "CCSD(T) on a cluster": 1.0, "HSE06-D3(BJ)": 1.8, "rev-vdW-DF2": 2.6, "RPBE": null, "ωB97M-V": 1.6}, "spread_in_decades": 1.6}, {"celsius": 800, "log10_per_second": {"r²SCAN+rVV10": 3.7, "CCSD(T) on a cluster": 3.2, "HSE06-D3(BJ)": 3.8, "rev-vdW-DF2": 4.5, "RPBE": null, "ωB97M-V": 3.7}, "spread_in_decades": 1.3}, {"celsius": 1000, "log10_per_second": {"r²SCAN+rVV10": 5.1, "CCSD(T) on a cluster": 4.7, "HSE06-D3(BJ)": 5.2, "rev-vdW-DF2": 5.8, "RPBE": null, "ωB97M-V": 5.1}, "spread_in_decades": 1.1}]}, {"of": "Backwards from the path's end over the saddle. The molecule can desorb instead, so this doesn't rank gases by how readily they react.", "rates": [{"celsius": 400, "log10_per_second": {"r²SCAN+rVV10": -3.2, "CCSD(T) on a cluster": -4.1, "HSE06-D3(BJ)": -3.3, "rev-vdW-DF2": -2.2, "RPBE": null, "ωB97M-V": -3.1}, "spread_in_decades": 1.9}, {"celsius": 600, "log10_per_second": {"r²SCAN+rVV10": 0.2, "CCSD(T) on a cluster": -0.5, "HSE06-D3(BJ)": 0.1, "rev-vdW-DF2": 1.0, "RPBE": null, "ωB97M-V": 0.3}, "spread_in_decades": 1.5}, {"celsius": 800, "log10_per_second": {"r²SCAN+rVV10": 2.3, "CCSD(T) on a cluster": 1.8, "HSE06-D3(BJ)": 2.3, "rev-vdW-DF2": 2.9, "RPBE": null, "ωB97M-V": 2.4}, "spread_in_decades": 1.1}, {"celsius": 1000, "log10_per_second": {"r²SCAN+rVV10": null, "CCSD(T) on a cluster": 3.3, "HSE06-D3(BJ)": 3.8, "rev-vdW-DF2": null, "RPBE": null, "ωB97M-V": 3.8}}]}]}, "states": {"about": "All of these are r²SCAN+rVV10's, unless a key names another method. An atom's number is its place in the cell, and a bonded neighbour is any atom within about 1.3 times the sum of the covalent radii, which at a saddle can be a mere contact. Energies count from the surface before the step, with any arriving gas far away. An imaginary wavenumber is from DFT's curvature along a direction that the optimiser's model gave, so its size is a lower limit. Stiff vibrations are the harmonic ones above 1300 cm⁻¹, of the atoms around the reacting bonds alone. Bader's charges are left out where their basins were doubtful, and on a slab with covalent bonds between like atoms, where their signs can mislead. Löwdin's are on another scale, and are too positive by the electrons that their orbitals miss, as their mean shows. A slab's gap and edges are those of the whole thin slab at its k-points, surface states and underside included, so they aren't the material's own. Those points omit Γ, so they can overstate even the slab's gap, and serve only to compare states. Where a molecule has no bound empty level, its LUMO is a state of its box. The dipole is the whole cell's, and is positive where its positive end is on top.", "in_order": [{"state": "the surface before the step", "is": "a minimum", "lengths_Å": {"Si23–H295": 1.49}, "stiff_vibrations_per_cm": [2156], "bonded_neighbours_Å": {"Si23": "H295 1.49, Si55 2.38, Si54 2.40, Si27 2.50", "H295": "Si23 1.49"}, "loewdin_charges_e": {"Si23": 0.17, "H295": -0.04, "mean of all atoms": 0.04}, "gap_eV": {"r²SCAN+rVV10": 1.42, "HSE06-D3(BJ)": 1.85}, "band_edges_from_the_vacuum_eV": {"r²SCAN+rVV10": {"highest_filled": -5.29, "lowest_empty": -3.87}, "HSE06-D3(BJ)": {"highest_filled": -5.52, "lowest_empty": -3.67}}, "dipole_e_Å": 0.47}, {"state": "the arriving gas", "is": "a molecule of Si₃H₈", "lengths_Å": {"H299–Si297": 3.19, "Si298–Si297": 2.34, "Si298–H299": 1.48}, "stiff_vibrations_per_cm": [2191, 2198, 2209, 2213, 2217, 2218, 2220, 2222], "bonded_neighbours_Å": {"Si297": "H307 1.49, H306 1.49, Si298 2.34, Si302 2.34", "Si298": "H299 1.48, H301 1.49, H300 1.49, Si297 2.34", "H299": "Si298 1.48"}, "loewdin_charges_e": {"Si297": 0.24, "Si298": 0.4, "H299": -0.06, "mean of all atoms": 0.05}, "homo_lumo_gap_eV": {"r²SCAN+rVV10": 6.35, "HSE06-D3(BJ)": 6.88}}, {"state": "the path's start", "is": "a minimum", "energy_eV": -0.45, "lengths_Å": {"Si298–Si23": 4.06, "Si298–H295": 3.09, "H299–Si297": 3.17, "Si298–Si297": 2.34, "Si298–H299": 1.49, "Si23–H295": 1.49}, "bonded_neighbours_Å": {"Si23": "H295 1.49, Si55 2.38, Si54 2.39, Si27 2.50", "H295": "Si23 1.49", "Si297": "H306 1.49, H307 1.49, Si298 2.34, Si302 2.34", "Si298": "H301 1.48, H299 1.49, H300 1.49, Si297 2.34", "H299": "Si298 1.49"}, "loewdin_charges_e": {"Si23": 0.17, "H295": -0.07, "Si297": 0.23, "Si298": 0.39, "H299": -0.06, "mean of all atoms": 0.04}, "gap_eV": {"r²SCAN+rVV10": 1.43, "HSE06-D3(BJ)": 1.86}, "dipole_e_Å": 0.49}, {"state": "the saddle", "is": "a saddle", "energy_eV": 1.49, "lengths_Å": {"Si298–Si23": 3.25, "Si298–H295": 2.01, "H299–Si297": 1.58, "Si298–Si297": 2.93, "Si298–H299": 1.78, "Si23–H295": 1.53}, "angles_deg": {"Si297–Si298–Si23": 129, "H299–Si298–Si23": 154, "H295–Si23–Si298": 26, "Si297–Si298–H295": 138, "H299–Si298–H295": 165, "Si23–H295–Si298": 134, "Si298–Si297–H299": 31, "Si298–H299–Si297": 122}, "imaginary_wavenumber_per_cm": 73, "bonded_neighbours_Å": {"Si23": "H295 1.53, Si55 2.39, Si54 2.39, Si27 2.49", "H295": "Si23 1.53", "Si297": "H306 1.48, H307 1.49, H299 1.58, Si302 2.33", "Si298": "H301 1.52, H300 1.52, H299 1.78", "H299": "Si297 1.58, Si298 1.78"}, "loewdin_charges_e": {"Si23": 0.23, "H295": -0.07, "Si297": 0.48, "Si298": 0.1, "H299": -0.07, "mean of all atoms": 0.04}, "gap_eV": {"r²SCAN+rVV10": 1.42, "HSE06-D3(BJ)": 1.85}, "dipole_e_Å": 0.42}, {"state": "the path's end", "is": "a minimum", "energy_eV": -0.53, "lengths_Å": {"Si298–Si23": 2.33, "Si298–H295": 1.49, "H299–Si297": 1.48, "Si298–Si297": 5.6, "Si298–H299": 4.27, "Si23–H295": 3.17}, "bonded_neighbours_Å": {"Si23": "Si298 2.33, Si55 2.39, Si54 2.40, Si27 2.51", "H295": "Si298 1.49", "Si297": "H299 1.48, H306 1.49, H307 1.49, Si302 2.34", "Si298": "H300 1.49, H295 1.49, H301 1.49, Si23 2.33", "H299": "Si297 1.48"}, "loewdin_charges_e": {"Si23": 0.03, "H295": -0.07, "Si297": 0.39, "Si298": 0.41, "H299": -0.07, "mean of all atoms": 0.04}, "gap_eV": {"r²SCAN+rVV10": 1.42, "HSE06-D3(BJ)": 1.85}, "dipole_e_Å": 0.46}, {"state": "the surface after the step", "is": "a minimum", "lengths_Å": {"Si298–Si23": 2.34, "Si298–H295": 1.49, "Si23–H295": 3.17}, "stiff_vibrations_per_cm": [2195, 2206, 2209], "bonded_neighbours_Å": {"Si23": "Si298 2.34, Si55 2.39, Si54 2.40, Si27 2.51", "H295": "Si298 1.49", "Si298": "H300 1.49, H295 1.49, H301 1.49, Si23 2.34"}, "loewdin_charges_e": {"Si23": 0.03, "H295": -0.07, "Si298": 0.41, "mean of all atoms": 0.04}, "gap_eV": {"r²SCAN+rVV10": 1.42, "HSE06-D3(BJ)": 1.85}, "band_edges_from_the_vacuum_eV": {"r²SCAN+rVV10": {"highest_filled": -5.29, "lowest_empty": -3.87}, "HSE06-D3(BJ)": {"highest_filled": -5.53, "lowest_empty": -3.67}}, "dipole_e_Å": 0.46}, {"state": "the leaving gas", "is": "a molecule of Si₂H₆", "lengths_Å": {"H299–Si297": 1.48}, "stiff_vibrations_per_cm": [2206, 2214, 2215, 2215, 2225, 2226], "bonded_neighbours_Å": {"Si297": "H307 1.48, H299 1.48, H306 1.48, Si302 2.34", "H299": "Si297 1.48"}, "loewdin_charges_e": {"Si297": 0.4, "H299": -0.07, "mean of all atoms": 0.05}, "homo_lumo_gap_eV": {"r²SCAN+rVV10": 7.19, "HSE06-D3(BJ)": 7.46}}]}, "structures": {"about": "Positions in Å of the reacting groups and the atoms that hold them, with the vacuum along +z. The slab is periodic in its plane, so two bonded atoms may be printed a cell apart. The minima and saddles are r²SCAN+rVV10's.", "the path's start": "Si23 7.71 10.65 13.72; Si27 7.75 13.14 13.56; Si54 5.76 9.88 12.56; Si55 9.61 9.85 12.53; H295 7.71 10.17 15.14; Si297 9.98 9.52 17.78; Si298 9.26 11.70 17.33; H299 9.83 12.65 18.32; H300 9.68 12.16 15.97; H301 7.78 11.79 17.39; Si302 9.09 7.83 16.43; H303 7.61 7.88 16.48; H304 9.52 7.96 15.01; H305 9.54 6.51 16.93; H306 11.47 9.48 17.72; H307 9.58 9.21 19.18", "the saddle": "Si23 7.69 10.66 13.70; Si27 7.74 13.15 13.56; Si54 5.75 9.88 12.54; Si55 9.62 9.84 12.56; H295 7.52 10.22 15.15; Si297 11.03 10.32 18.16; Si298 8.43 10.72 16.87; H299 9.54 10.84 18.25; H300 9.58 11.15 15.97; H301 8.74 9.24 16.79; Si302 11.29 8.15 17.36; H303 10.40 7.27 18.18; H304 10.93 8.02 15.93; H305 12.70 7.70 17.55; H306 11.82 11.38 17.49; H307 11.34 10.36 19.62", "the path's end": "Si23 7.71 10.63 13.74; Si27 7.75 13.14 13.56; Si54 5.77 9.88 12.56; Si55 9.61 9.85 12.51; H295 6.54 10.34 16.67; Si297 13.11 9.78 17.56; Si298 7.75 9.86 15.95; H299 11.64 9.71 17.71; H300 8.96 10.36 16.65; H301 7.76 8.37 15.97; Si302 13.92 7.91 16.42; H303 13.40 6.67 17.05; H304 13.49 7.91 14.99; H305 15.40 7.87 16.47; H306 13.46 11.05 16.86; H307 13.72 9.81 18.92"}, "notes_on_the_results": {"doubts": ["Another proposed path, which might be lower, came to nothing in DFT. The path has a hump, at which no saddle was found."]}, "run_times": ["relaxations with the learned potential PET-MAD and D3(BJ) (296 atoms): 41 s on 8 vCPUs (AMD EPYC).", "search for the step's paths with the learned potential PET-MAD and D3(BJ) (307 atoms): 10,857 s on 16 vCPUs (Intel Xeon).", "r²SCAN+rVV10 relaxation in our DFT code, with the learned potential PET-MAD choosing the steps, 5 runs (296 to 307 atoms): 189 to 309 s each on 16 vCPUs (AMD EPYC).", "a run of our DFT code that needed more memory, 10 runs (296 to 307 atoms): 124 to 201 s each on 16 vCPUs (AMD EPYC).", "r²SCAN+rVV10 single point in our DFT code, with a search for lower electronic states, 8 runs (296 to 307 atoms): 184 to 329 s each on 32 vCPUs (AMD EPYC).", "r²SCAN+rVV10 relaxation of a molecule in our DFT code, with the learned potential PET-MAD choosing the steps, 2 runs (8 to 11 atoms): 22 s each on 8 vCPUs (AMD EPYC, Intel Xeon).", "r²SCAN+rVV10 single point of a molecule in our DFT code, with a search for lower electronic states, 2 runs (8 to 11 atoms): 27 to 31 s each on 8 vCPUs (AMD EPYC).", "r²SCAN+rVV10 search for saddles and their ends in our DFT code, with the learned potential PET-MAD choosing the steps (307 atoms): 20,605 s on 16 vCPUs (AMD EPYC).", "rev-vdW-DF2 single point of a molecule in our DFT code, with a search for lower electronic states, 2 runs (8 to 11 atoms): 13 to 23 s each on 8 vCPUs (AMD EPYC, Intel Xeon).", "RPBE single point of a molecule in our DFT code, with a search for lower electronic states, 2 runs (8 to 11 atoms): 8 to 13 s each on 8 vCPUs (AMD EPYC, Intel Xeon).", "HSE06-D3(BJ) single point of a molecule in our DFT code, with a search for lower electronic states, 2 runs (8 to 11 atoms): 24 to 28 s each on 8 vCPUs (AMD EPYC, Intel Xeon).", "ωB97M-V single point of a molecule in our DFT code, with a search for lower electronic states, 2 runs (8 to 11 atoms): 117 to 118 s each on 8 vCPUs (Intel Xeon).", "rev-vdW-DF2 single point in our DFT code, with a search for lower electronic states (296 atoms): 146 s on 32 vCPUs (AMD EPYC).", "RPBE single point in our DFT code, with a search for lower electronic states (296 atoms): 172 s on 16 vCPUs (AMD EPYC).", "HSE06-D3(BJ) single point in our DFT code, with a search for lower electronic states (296 atoms): 45 s on one H200.", "ωB97M-V single point in our DFT code, with a search for lower electronic states (296 atoms): 269 s on one H200.", "rev-vdW-DF2 single points on 4 structures in our DFT code, with a search for lower electronic states (307 atoms): 719 s on 32 vCPUs (AMD EPYC).", "RPBE single points on 4 structures in our DFT code, with a search for lower electronic states (307 atoms): 1,535 s on 16 vCPUs (AMD EPYC).", "HSE06-D3(BJ) single points on 4 structures in our DFT code, with a search for lower electronic states (307 atoms): 206 s on one H200.", "ωB97M-V single points on 4 structures in our DFT code, with a search for lower electronic states (307 atoms): 1,103 s on one H200.", "r²SCAN+rVV10 force constants by finite differences in our DFT code, 5 runs (296 to 307 atoms): 1,034 to 5,518 s each on 16 vCPUs (AMD EPYC, Intel Xeon).", "r²SCAN+rVV10 force constants by finite differences in our DFT code, 2 runs (8 to 11 atoms): 193 to 328 s each on 8 vCPUs (AMD EPYC, Intel Xeon).", "single points of a molecule or a capped cluster in HSE06-D3(BJ), ωB97M-V, r²SCAN+rVV10, in a triple-zeta basis, in our DFT code, 7 runs (8 to 25 atoms): 5 to 44 s each on 8 vCPUs (AMD EPYC, Intel Xeon).", "CCSD(T) of a molecule or a capped cluster in a triple-zeta basis, with MP2 in a quadruple-zeta one, in our DFT code, 4 runs (8 to 17 atoms): 20 to 162 s each on 8 vCPUs (AMD EPYC, Intel Xeon).", "CCSD(T) of a molecule or a capped cluster in a triple-zeta basis, with MP2 in a quadruple-zeta one, in our DFT code, 3 runs (25 atoms): 186 to 209 s each on 16 vCPUs (AMD EPYC)."]}